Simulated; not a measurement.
{"formula": "Ca2ThNpN4", "space_group": "P2/m", "property": "relaxed structure and formation energy", "method": {"name": "r²SCAN", "program": "dft", "known_error": "On compounds of Pa to Cm in our tests, with or without rVV10, it missed over 50 measured formation enthalpies by 0.07 to 0.08 eV per atom and 147 volumes by 2.2% on average."}, "notes": ["A learned potential took the relaxation's first steps, and DFT finished it. No distortion of lower symmetry was looked for, except any that an order of spins or orbitals brings, so the crystal may be unstable against one.", "The hull is built from a list of measured and predicted phases of these elements, in the same method. Most of those were relaxed by a learned potential and then loosely by DFT, which in a few left the potential's cell as it was.", "In our tests the cohesive energies of Th to Cm missed by up to 1 eV per atom.", "A label such as Ca1 counts that element's sites, in the structure's order.", "Through its 6 N, Ca1 shares edges with 6 Ca, 4 Th and 2 Np, and corners with 6 Np. Through its 6 N, Ca2 shares edges with 6 Ca, 2 Th and 4 Np, and corners with 6 Th. Through its 6 N, Th shares edges with 6 Ca, 2 Th and 4 Np, and corners with 6 Ca. Through its 6 N, Np shares edges with 6 Ca, 4 Th and 2 Np, and corners with 6 Ca.", "The formation energy is relative to fcc Ca, fcc Th, α-Np and N₂ molecules.", "Our list of phases has no other structure of this formula, so none was compared.", "A partly filled 5f shell has several states in r²SCAN, and a calculation can end in one that is up to 0.1 eV per atom above the lowest, with another gap and another ranking of the magnetic orders.", "The moments on neptunium are the spins alone, without the orbital moment, which opposes the spin and is usually as large or larger. The real moments on neptunium, and their order, may be quite different, or they may vanish.", "Thorium and neptunium have no stable isotopes, so this crystal is radioactive.", "r²SCAN can choose the wrong magnetic order, or give one to a crystal that really has none."], "caution": "Some of these results are doubtful; see the notes after them.", "values": {"formation_energy_eV_per_atom": -1.557, "energy_above_hull_meV_per_atom": 26, "cohesive_energy_eV_per_atom": 5.76, "band_gap_eV": 0.31, "gap_is_direct": true, "least_direct_gap_eV": 0.31, "density_g_per_cm3": 7.81, "volume_Å3_per_atom": 16.08, "magnetic_order": "antiferromagnetic", "kind_of_order_is_decided_in_this_method": false, "net_moment_μB_per_formula_unit": 0.0, "dimensions_of_bonding": 3, "is_polar": false, "nearest_neighbours_Å": {"Np–N": 2.4, "Th–N": 2.46, "Ca–N": 2.58}, "neighbours": {"Ca1": "6 N (4 at 2.64 and 2 at 2.65 Å) [CaN₆ octahedron, angles 86 to 94°]", "Ca2": "6 N (2 at 2.58 and 4 at 2.60 Å) [CaN₆ octahedron, angles 85 to 95°]", "Th": "6 N (4 at 2.46 and 2 at 2.48 Å), 6 Ca (2 at 3.54 and 4 at 3.55 Å), 4 Np at 3.59 Å and 2 Th at 3.60 Å [ThN₆ octahedron, angles 84 to 96°]", "Np": "6 N (2 at 2.40 and 4 at 2.41 Å), 6 Ca (2 at 3.54 and 4 at 3.55 Å), 4 Th at 3.59 Å and 2 Np at 3.60 Å [NpN₆ octahedron, angles 84 to 96°]", "N1": "1 Np at 2.40 Å, 2 Th at 2.46 Å and 3 Ca (2 at 2.60 and 1 at 2.65 Å)", "N2": "2 Np at 2.41 Å, 1 Th at 2.48 Å and 3 Ca (1 at 2.58 and 2 at 2.64 Å)"}, "shortest_distances_of_other_pairs_Å": {"Ca–Ca": 3.59}, "lowest_mixture_of_other_formulas": [{"formula": "CaNpN2", "space_group": "R-3m", "share_of_atoms": 0.5, "formation_energy_eV_per_atom": -1.523, "structure_is_from": "OQMD"}, {"formula": "CaThN2", "space_group": "I4_1/amd", "share_of_atoms": 0.5, "formation_energy_eV_per_atom": -1.642, "structure_is_from": "OQMD"}], "energy_above_that_mixture_meV_per_atom": 26}, "structure": {"cell": {"a": 6.112, "b": 3.598, "c": 6.222, "beta": 109.9}, "sites": [["Ca", "1a", 0, 0, 0], ["Ca", "1f", 0, 0.5, 0.5], ["Th", "1e", 0.5, 0.5, 0], ["Np", "1g", 0.5, 0, 0.5], ["N", "2m", 0.2769, 0, 0.7515], ["N", "2n", 0.2789, 0.5, 0.2677]], "relaxed_in": "r²SCAN", "before_relaxation": {"source": "a calculated one from the Alexandria database", "space_group": "P2/m", "cell": {"a": 6.107, "b": 3.581, "c": 6.202, "beta": 109.63}, "sites": [["Ca", "1a", 0, 0, 0], ["Ca", "1f", 0, 0.5, 0.5], ["Th", "1e", 0.5, 0.5, 0], ["Np", "1g", 0.5, 0, 0.5], ["N", "2m", 0.2817, 0, 0.7425], ["N", "2n", 0.2813, 0.5, 0.2716]]}}, "notes_on_the_results": {"notes": ["The magnetic order is undecided, since the lowest states are too close to rank with confidence.", "The gap depends on the order: in r²SCAN and on the same k-points, another state, with a net moment of 3.0 μB per formula unit, has a gap that is 0.15 eV narrower.", "Its gap is called direct or indirect in the zone of the magnetic cell, which is twice as large as the crystal's primitive cell and folds its bands. r²SCAN puts the filled 5f levels of neptunium too high and the empty ones too low, so the real gap may be much wider than r²SCAN's. Spin–orbit coupling, which is left out, splits the 5f bands of neptunium, and may change the band gap markedly.", "Its bands and formation energy have no values with spin–orbit coupling, since the further runs for that didn't find the crystal's gap again, even without the coupling. In r²SCAN their gaps are 0.23 eV with it and none without it, on their own k-mesh."]}, "run_times": {"relaxation_and_ground_state": ["The learned potential PET-OMat, first guess at the structure, which DFT may not use (8 atoms): 8 s on 4 vCPUs (AMD EPYC).", "r²SCAN single point, 11 runs: from 12 s (8 atoms, 128 k-points, light settings) to 9.0 min (8 atoms, 288 k-points, spin-polarised) on 4 vCPUs (Intel Xeon), summing to 27 min.", "r²SCAN single point, 5 runs (spin-polarised): from 32 s to 4.7 min (both of those: 32 atoms, 32 k-points, light settings) on 16 vCPUs (Intel Xeon), summing to 13 min.", "r²SCAN relaxation (8 atoms, 324 k-points, spin-polarised, 9 steps): 3.3 min on 16 vCPUs (Intel Xeon).", "r²SCAN single point with band energies, 4 runs (16 atoms, spin-polarised): from 8 s (60 k-points, bands at 13 k-points) to 3.2 min (162 k-points, bands at 42 k-points) on 16 vCPUs, summing to 8.3 min.", "r²SCAN+SOC single point with band energies, 2 runs (16 atoms, 60 k-points): 6.2 min (bands at 13 k-points) and 7.0 min (with a search for the band edges over many further k-points) on 16 vCPUs.", "Together these used 12 vCPU-hours."]}}